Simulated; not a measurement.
{"formula": "Ca3YTi4O12", "space_group": "Pm", "property": "surface energy and work function", "of": {"face": "(0 0 1)", "terminations": ["2 O, with Y at 0.80 Å beneath it as cut", "2 O, with Ca at 0.91 Å beneath it as cut"]}, "method": {"name": "r²SCAN on a slab", "program": "dft", "known_error": "In our r²SCAN tests on four faces of Fe and Ni, work functions were 0.25 to 1.0 eV too low, and Fe's mean surface energy matched measurement; other magnets' are untested."}, "notes": ["The slab was started in the crystal's magnetic order, and no other was tried at the face.", "The surface stress is rough: in our test on one face of a metal, it went from 0.8 to 1.9 N/m with the mesh and the thickness.", "The slab's two sides differ, so its energy and stress are their means, and any pair of numbers is in the order of the terminations.", "The slab's atoms weren't shaken in DFT, so any distortion that orders the orbitals at the face may have been missed. In our tests with a U on six faces whose ions have a choice of orbitals, shaking lowered two surface energies, by 12 and 23%.", "The slab is bare and stoichiometric. A learned potential (PET-OMat) chose its cut and starting positions, from which r²SCAN relaxed it, with its middle held. A reconstruction may have been missed, and no other thickness was tried.", "The remaining notes are on the crystal's structure and ground state.", "Without a U, r²SCAN can turn an insulating oxide or halide with moments into a metal.", "r²SCAN can give a metal moments that are too large, or that the real one lacks, and can choose the wrong order."], "caution": "Some of these results are doubtful; see the notes after them.", "structure": {"cell": {"a": 5.349, "b": 7.635, "c": 5.487, "beta": 90.17}, "sites": [["Ca", "1a", 0, 0, 0], ["Ca", "1a", 0.4803, 0, 0.4961], ["Ca", "1b", 0.5023, 0.5, 0.5925], ["Y", "1b", 0.9796, 0.5, 0.1036], ["Ti", "2c", 0.4888, 0.2482, 0.0432], ["Ti", "2c", 0.9934, 0.2482, 0.5478], ["O", "1a", 0.5691, 0, 0.0661], ["O", "1a", 0.9092, 0, 0.5673], ["O", "1b", 0.0739, 0.5, 0.5173], ["O", "1b", 0.3961, 0.5, 0.0212], ["O", "2c", 0.1943, 0.2127, 0.2487], ["O", "2c", 0.2886, 0.2078, 0.7492], ["O", "2c", 0.7029, 0.2985, 0.331], ["O", "2c", 0.7919, 0.2996, 0.8429]], "relaxed_in": "r²SCAN", "starting_structure": "a calculated one from the Materials Project", "slab": {"atoms": 40, "thickness_A": 11.0, "surface_cell": {"a": 5.35, "b": 7.64, "gamma": 90.0}}}, "values": {"mean_surface_energy_J_per_m2": 1.38, "work_function_eV": [2.99, 3.38], "mean_tensile_surface_stress_averaged_over_directions_N_per_m": 0.0, "outer_atoms_move_out_from_slab_middle_A": [{"O": -0.19}, {"O": -0.26}]}, "ground_state": {"method": "r²SCAN", "program": "dft", "energy_above_hull_meV_per_atom": 0, "magnetic_order": "ferromagnetic", "kind_of_order_is_decided_in_this_method": false}, "notes_on_the_results": {"notes": ["The cut breaks 9.8 Ti–O (1.98 to 1.99 Å), 7.3 Ca–O (2.41 to 2.61 Å) and 7.3 Y–O (2.32 to 2.47 Å) bonds per nm², for the two new faces together.", "In r²SCAN+U (U = 1.4 eV on Ti) the crystal is a metal. Here it's relaxed and cut without the U, which our slabs keep only for closed shells, or for magnets with a clear gap. The slab's d or f electrons may still have settled in other orbitals than the crystal's, which isn't checked directly.", "Another cut of this face gives 1.29 J/m², as the mean of its two sides.", "The remaining notes are on the crystal's structure and ground state.", "The magnetic order is undecided, since the lowest states are too close to rank with confidence.", "The ground state's Fermi level lies about 0.5 eV above a gap of about 3.0 eV, with 1 electron between them for every 20 atoms. A functional without exact exchange, or a high symmetry, can spread out a carrier that the real crystal traps."]}, "run_times": {"this_property": ["The learned potential PET-OMat, first guess at the structure, which DFT may not use (20 atoms): 7 s on 4 vCPUs (AMD EPYC).", "The learned potential PET-OMat, screening and relaxations of candidate slabs, 3 runs (at most 96 atoms): from 1.7 min (1 face) to 5.1 min (13 faces) on 16 vCPUs (AMD EPYC), summing to 9.1 min.", "r²SCAN relaxation in a fixed cell, 5 runs (40 atoms, spin-polarised, cell with vacuum): from 88 s (35 k-points, 6 steps) to 3.2 min (49 k-points, 6 steps) on 16 vCPUs (AMD EPYC), summing to 9.5 min.", "r²SCAN single point, 8 runs (spin-polarised): from 2.0 min (40 atoms, 80 k-points, cell with vacuum) to 4.5 min (40 atoms, 110 k-points, cell with vacuum) on 16 vCPUs (AMD EPYC), summing to 21 min.", "Together these used 11 vCPU-hours.", "These runs were for 5 cuts of its faces together."]}}